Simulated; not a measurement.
{"series": "Knocking atoms off bare tetragonal SrTiO₃(001), TiO₂-ended, along the normal", "what_changes": "the kicked atoms", "about": "These values are gathered from the members' own records, and the series may have further members that aren't given here. A pair of members is compared in the methods that have both. The methods disagree on it if two put it in opposite orders, each by more than any stated margin, and it's otherwise too close to tell if one is within that margin. Signs are counted likewise. A percentage is null where the mean size is within the margin. Agreement between methods doesn't show that they're right.", "quantities": [{"quantity": "the least kick that takes it off, in eV", "methods_and_checks": ["Molecular dynamics in r²SCAN in VASP, on few k-points, with each threshold found to within 3%. Where surfaces are compared, each has one site, chosen for its few bonds to the host, and beside a foreign atom if any is. It needn't be the easiest site. A group's atoms all get the same velocity, and the threshold for a recoil of just one of them could be quite different. A sample was searched again in other functionals. Three thresholds in r²SCAN were checked against electron-beam damage. A threshold's largest part is the energy to free an atom, which was checked by 24 elements' cohesive energies, without zero-point or spin–orbit terms. In r²SCAN those are a mean of 0.36 eV (6%) off, and the differences between elements 0.51 eV (25%), of which 94% have the right sign. The three thresholds meet the marks that were set beforehand, and those differences miss theirs, of 20%. Neither check has a surface of this sort, so it's unchecked."], "members": [{"member": "O from atom 88, with 4 bonds to Sr and Ti", "r²SCAN": 9.96}, {"member": "Sr from atom 64, with 12 bonds to O", "note": "It probably has to squeeze past another atom.", "r²SCAN": 21.2}, {"member": "Ti from atom 80, with 5 bonds to O", "note": "TiO₂ leaves. Its own record lists doubts.", "r²SCAN": 16.2}]}, {"quantity": "the frozen removal energy, in eV", "methods_and_checks": ["In VASP, on few k-points. The energy to take the kicked atoms far away with every atom frozen, theirs and the slab's, as single points on the r²SCAN structure. The slab and the free atoms are each neutral, and each the lowest that a few starting spins led to. The other methods start from r²SCAN's electronic states, and only rVV10 has long-range dispersion. Nothing relaxes, so it's more than a desorption energy. It can't be measured."], "members": [{"member": "O from atom 88, with 4 bonds to Sr and Ti", "r²SCAN": 8.81, "r²SCAN+rVV10": 8.91, "PBEsol": 9.06, "RPBE": 8.08, "HSE06": 8.45}, {"member": "Sr from atom 64, with 12 bonds to O", "r²SCAN": 10.95, "r²SCAN+rVV10": 11.31, "PBEsol": 10.16, "RPBE": 8.59, "HSE06": 11.51}, {"member": "Ti from atom 80, with 5 bonds to O", "note": "Its own record lists doubts.", "r²SCAN": 20.19, "r²SCAN+rVV10": 20.43, "PBEsol": 20.7, "RPBE": 18.67, "HSE06": 20.18}], "agreement": {"margin": 0.1, "all methods": {"on_each_member's_sign": {"agree": 3, "disagree": 0}, "on_each_pair's_order": {"agree": 3, "disagree": 0}}, "r²SCAN+rVV10 against r²SCAN": {"on_each_member's_sign": {"agree": 3, "disagree": 0}, "on_each_pair's_order": {"agree": 3, "disagree": 0}, "mean_difference": 0.233, "mean_absolute_difference_as_percent_of_the_mean_size": 1.8, "mean_absolute_difference_in_changes_between_members_as_percent_of_their_mean_size": 2.3}, "PBEsol against r²SCAN": {"on_each_member's_sign": {"agree": 3, "disagree": 0}, "on_each_pair's_order": {"agree": 3, "disagree": 0}, "mean_difference": -0.01, "mean_absolute_difference_as_percent_of_the_mean_size": 3.9, "mean_absolute_difference_in_changes_between_members_as_percent_of_their_mean_size": 11.4}, "RPBE against r²SCAN": {"on_each_member's_sign": {"agree": 3, "disagree": 0}, "on_each_pair's_order": {"agree": 3, "disagree": 0}, "mean_difference": -1.54, "mean_absolute_difference_as_percent_of_the_mean_size": 11.5, "mean_absolute_difference_in_changes_between_members_as_percent_of_their_mean_size": 14.3}, "HSE06 against r²SCAN": {"on_each_member's_sign": {"agree": 3, "disagree": 0}, "on_each_pair's_order": {"agree": 3, "disagree": 0}, "mean_difference": 0.0633, "mean_absolute_difference_as_percent_of_the_mean_size": 2.3, "mean_absolute_difference_in_changes_between_members_as_percent_of_their_mean_size": 8.1}}}]}